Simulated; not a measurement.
{"formula": "Cu3Al", "space_group": "P4/mmm", "property": "plasma frequency and Fermi velocity", "method": {"name": "r²SCAN", "program": "The DFT code and BoltzTraP2 26.3.1", "known_error": "In our tests on 28 metals, its plasma frequencies missed the measured ones by 13% in the median and were mostly too high, most of all in the magnets Fe and FeSn, at 1.7 and 2.6 times the measured."}, "notes": ["BoltzTraP2 interpolated the bands from 369 irreducible k-points. The sums over the Fermi surface are at 300 K, without spin–orbit coupling. The plasma frequency is Drude's, unscreened. All electrons are taken to have one mean free path λ, which isn't calculated. Correlations that make electrons heavier are left out."], "values": {"plasma_frequency_eV": 8.48, "rms_fermi_velocity_1e5_m_per_s": 11.2, "resistivity_times_mean_free_path_1e-16_ohm_m2": 7.76, "lowest_plasma_frequency_eV": 8.43, "highest_plasma_frequency_eV": 8.59, "resistivity_times_mean_free_path_along_best_axis_1e-16_ohm_m2": 7.65, "resistivity_times_mean_free_path_along_worst_axis_1e-16_ohm_m2": 7.82}, "structure": {"cell": {"a": 2.972, "c": 5.489}, "sites": [["Cu", "1a", 0, 0, 0], ["Cu", "2h", 0.5, 0.5, 0.2439], ["Al", "1b", 0, 0, 0.5]], "relaxed_in": "r²SCAN", "starting_structure": "a calculated one from the Alexandria database"}, "ground_state": {"method": "r²SCAN", "program": "dft", "energy_above_hull_meV_per_atom": 52, "magnetic_order": "none"}, "notes_on_the_results": {"notes": ["The plasma frequency is 8.43 eV in the ab plane and 8.59 along c, with a root mean square of 8.48. On their own k-mesh, these sums have 0.27 states per eV and atom at the Fermi level.", "The resistivity times λ is 7.82 × 10⁻¹⁶ Ω m² in the ab plane and 7.65 along c, with a harmonic mean of 7.76.", "The remaining notes are on the crystal's structure and ground state.", "The crystal lies 52 meV per atom above another structure of this formula, one from the Materials Project in space group Pmmn."]}, "run_times": {"this_property": ["r²SCAN single point with band energies, 3 runs (4 atoms, 968 k-points): from 7 s (bands at 147 k-points) to 15 s (bands at 320 k-points) on 4 vCPUs (AMD EPYC), summing to 33 s.", "BoltzTraP2, band interpolation and Boltzmann transport, 2 runs (4 atoms): 9 s (2 bands, 147 irreducible k-points) and 13 s (5 bands, 369 irreducible k-points) on 4 vCPUs (AMD EPYC).", "Together these used 3.7 vCPU-minutes."]}}